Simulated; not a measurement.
{"formula": "CsIrO4", "space_group": "C2/c", "property": "relaxed structure and formation energy", "method": {"name": "r²SCAN", "program": "our DFT code", "known_error": "On oxides and halides in our tests, it missed measured formation enthalpies by 0.07 eV per atom and volumes by 1% on average. Its competing phases and elements may have used any of our builds. Put on one zero, their energies agreed within 0.13 meV per atom in nine of ten, but about one magnetic run in fifty ended in another state."}, "notes": ["A learned potential took the relaxation's first steps, and DFT finished it. No distortion of lower symmetry was looked for, except any that an order of spins or orbitals brings, so the crystal may be unstable against one.", "The values with spin–orbit coupling rest on a further run, with no atom moved. All the others leave it out. In our tests on six compounds, our DFT code and VASP differed by 0.01 eV per atom on average in the coupling's effect on the formation energy.", "The hull is built from a list of measured and predicted phases of these elements, in the same method. Most of those were relaxed by a learned potential and then loosely by DFT, which in a few left the potential's cell as it was.", "In our tests the cohesive energies of 22 transition metals missed by 0.4 eV per atom on average, and a compound carries its elements' errors in proportion.", "A label such as O1 counts that element's sites, in the structure's order.", "The formation energy is relative to bcc Cs, fcc Ir and O₂ molecules.", "Our list of phases has no other structure of this formula, so none was compared."], "caution": "Some of these results are doubtful; see the notes after them.", "structure": {"cell": {"a": 6.848, "b": 11.673, "c": 6.22, "beta": 105.41}, "sites": [["Cs", "4e", 0, 0.1715, 0.25], ["Ir", "4e", 0, 0.4993, 0.25], ["O", "8f", 0.0025, 0.3923, 0.5284], ["O", "8f", 0.2569, 0.4633, 0.3243]], "relaxed_in": "r²SCAN", "before_relaxation": {"source": "a calculated one from the Alexandria database", "space_group": "C2/c", "cell": {"a": 7.26, "b": 11.639, "c": 6.292, "beta": 106.15}, "sites": [["Cs", "4e", 0, 0.1652, 0.25], ["Ir", "4e", 0, 0.5, 0.25], ["O", "8f", 0.0026, 0.3906, 0.5251], ["O", "8f", 0.2488, 0.4652, 0.329]]}}, "values": {"formation_energy_eV_per_atom": -1.002, "energy_above_hull_meV_per_atom": 19, "cohesive_energy_eV_per_atom": 4.2, "band_gap_eV": 0.76, "gap_is_direct": false, "least_direct_gap_eV": 0.79, "density_g_per_cm3": 5.39, "volume_Å3_per_atom": 19.97, "magnetic_order": "none", "formation_energy_with_spin_orbit_eV_per_atom": -1.015, "band_gap_with_spin_orbit_eV": 0.8, "least_direct_gap_with_spin_orbit_eV": 0.82, "dimensions_of_bonding": 3, "is_polar": false, "nearest_neighbours_Å": {"Ir–O": 1.75, "Cs–O": 3.05}, "neighbours": {"Cs": "8 O at 3.05 to 3.40 Å [2 more O at 3.80 Å]", "Ir": "6 O (2 at 1.75, 2 at 1.87 and 2 at 2.13 Å)", "O1": "2 Ir at 1.87 and 2.13 Å (102° apart) and 2 Cs at 3.10 and 3.40 Å", "O2": "1 Ir at 1.75 Å and 2 Cs at 3.05 and 3.15 Å"}, "shortest_distances_of_other_pairs_Å": {"Ir–Ir": 3.11, "Cs–Ir": 3.83}, "lowest_mixture_of_other_formulas": [{"formula": "CsIr2O6", "space_group": "Fd-3m", "share_of_atoms": 0.625, "formation_energy_eV_per_atom": -1.035, "structure_is_from": "Alexandria"}, {"formula": "Cs3IrO5", "space_group": "Cmcm", "share_of_atoms": 0.25, "formation_energy_eV_per_atom": -1.322, "structure_is_from": "our own calculations"}, {"formula": "Cs(O2)4", "space_group": "Immm", "share_of_atoms": 0.125, "formation_energy_eV_per_atom": -0.352, "structure_is_by_analogy": true}], "energy_above_that_mixture_meV_per_atom": 19}, "notes_on_the_results": {"notes": ["Through its 6 O, Ir shares edges with 2 Ir. That count leaves out Cs.", "The relaxed crystal is itself among the listed phases, one from Alexandria.", "No moments survive from a start with parallel spins.", "The band gap is indirect, from a point near k = (0.32, 0, 0.39) to a point near k = (0.04, 0.96, −0.15). The least direct gap lies at a point near k = (0.14, 0.04, 0.37). Here k is in the reciprocal axes of the conventional cell.", "In our tests on compounds of Rh, Ir, Pd, Pt or Au with oxygen or a halogen, so narrow a gap in r²SCAN was typically 45 to 65% narrower than HSE06's, which may itself be too wide."]}, "run_times": {"relaxation_and_ground_state": ["The learned potential PET-MAD, first guess at the structure, which DFT may not use (12 atoms): 14 s on 4 vCPUs (AMD EPYC).", "Our DFT code, r²SCAN single point, 4 runs (12 atoms): from 16 s (60 k-points) to 33 s (192 k-points) on 4 vCPUs (Intel Xeon), summing to 1.8 min.", "Our DFT code, r²SCAN relaxation (12 atoms, 80 k-points, 8 steps): 24 s on 16 vCPUs (Intel Xeon).", "Our DFT code, r²SCAN single point with band energies, 2 runs (12 atoms, 96 k-points): 7 s (bands at 58 k-points) and 15 s (bands at 187 k-points) on 16 vCPUs (Intel Xeon).", "Our DFT code, r²SCAN single point with band energies (12 atoms, 96 k-points, bands at 27 k-points): 24 s on 4 vCPUs (Intel Xeon).", "Our DFT code, r²SCAN+SOC single point with band energies (12 atoms, 60 k-points, bands at 15 k-points): 8 s on 16 vCPUs (Intel Xeon).", "Together these used 24 vCPU-minutes."]}}